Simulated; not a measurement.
{"formula": "LaV0.25Y0.75O3", "space_group": "P2_1/c", "property": "random alloy", "of": {"alloy": "LaV1-xYxO3", "x": 0.75}, "method": {"name": "r²SCAN+U (U = 1 eV on V) on a special quasirandom cell of 80 atoms, at 0 K and without the entropy of mixing; the gap is HSE06's without spin–orbit coupling, from that cell's highest filled level to its lowest empty one", "program": "The DFT code, and icet 4.0 for the arrangement", "known_error": "In our tests on seven magnetic oxides of Ti or V, HSE06's gap was 0.9 to 2.2 eV wider than the measured one."}, "notes": ["The gap is that of one small arrangement, whose outermost levels may lie on a few atoms, so it can differ in a larger cell.", "In our tests two codes' mixing energies differed by up to 1.3 meV per atom, which here would be 0.03 eV in the interaction parameter.", "r²SCAN+U can choose the wrong magnetic order for an end member, or give one to a crystal that really has none.", "The cell holds only 4 V atoms, so it is a rough stand-in for a random alloy.", "The distances are means over each shared site's 6 nearest atoms.", "V is spread evenly over 2 kinds of site, though real atoms may prefer one."], "values": {"band_gap_eV": 3.09, "mixing_energy_meV_per_atom": 28.3, "interaction_parameter_eV_per_shared_site": 0.756, "formation_energy_eV_per_atom": -3.676, "net_spin_moment_μB_per_atom": null, "mean_sizes_of_spin_moments_in_atomic_spheres_μB": {"V": 1.54}, "density_g_per_cm3": 6.09, "volume_Å3_per_atom": 14.52, "volume_above_vegards_law_percent": 0.5, "mean_nearest_neighbour_distances_Å": {"V–O": 2.08, "Y–O": 2.25}}, "structure": {"cell": {"a": 5.8, "b": 5.992, "c": 10.17, "beta": 124.76}, "sites": [["La", "4e", 0.2369, 0.0495, 0.7512], [{"V": 0.25, "Y": 0.75}, "2a", 0, 0, 0], [{"V": 0.25, "Y": 0.75}, "2d", 0.5, 0, 0.5], ["O", "4e", 0.1335, 0.1987, 0.4361], ["O", "4e", 0.241, 0.6971, 0.4383], ["O", "4e", 0.3689, 0.0502, 0.2508]], "relaxed_in": "r²SCAN+U", "starting_structure": "one between the relaxed LaVO3 and LaYO3, both begun in the structure of LaVO3, which is a measured one from the Crystallography Open Database"}, "ground_state": {"method": "r²SCAN+U", "program": "dft", "energy_above_hull_meV_per_atom": 40}, "notes_on_the_results": {"notes": ["LaYO3 keeps this space group, but differs much from LaVO3 in its atoms' places or its cell's shape, and the mixing energy and Vegard's law are taken from that form.", "Among measured and predicted phases the hull is of La2O3 (P-3m1), Y2O3 (Ia-3) and LaVO3 (Pnma), and lies 12 meV per atom below those end members.", "The cell's spins were started in the antiferromagnetic order that was found for LaVO3, with its ions' orbitals filled as in the end members. No other start was tried, so a lower state may exist, and a real alloy's spins may be disordered. The mixing energy is taken from each end member's own lowest state, which for LaYO3 has no moments.", "The cell's net moment of 0.05 μB per atom doesn't count as a value, since it depends on how this one arrangement shares the atoms between the two directions of spin.", "The structure is the supercell's average, in LaVO3's symmetry, and the atoms lie up to 0.28 Å from its sites. A learned potential took the relaxation's first steps, and DFT finished it.", "The formation energy is relative to double hcp La, V's fitted energy, hcp Y (ferromagnetic in r²SCAN, unlike the real metal; the moments lower that metal by about 40 meV per Y atom) and O₂'s fitted energy."]}, "run_times": {"this_property": ["r²SCAN+U single point, 10 runs (20 atoms): from 9 s (36 k-points, light settings) to 75 s (36 k-points, spin-polarised) on 4 vCPUs, summing to 5.2 min.", "r²SCAN+U single point, 17 runs (spin-polarised, light settings): from 11 s (20 atoms, 36 k-points) to 28 s (40 atoms, 16 k-points) on 16 vCPUs, summing to 5.8 min.", "r²SCAN+U single point (80 atoms, 60 k-points, spin-polarised): 9.1 min on 32 vCPUs (AMD EPYC).", "r²SCAN+U search for the lowest filling of the orbitals, 3 runs (20 atoms, spin-polarised, light settings): from 95 s (12 k-points) to 5.2 min (18 k-points) on 4 vCPUs, summing to 8.9 min.", "r²SCAN+U relaxation, 4 runs (20 atoms, 36 k-points, spin-polarised): from 51 s (5 steps) to 4.1 min (14 steps) on 4 vCPUs (Intel Xeon), summing to 7.8 min.", "r²SCAN+U relaxation, 2 runs (20 atoms, 150 k-points, spin-polarised, 2 steps): 4 to 8 s each on one H100 GPU.", "r²SCAN+U relaxation (80 atoms, 12 k-points, spin-polarised, 6 steps): 6.5 min on 16 vCPUs (AMD EPYC).", "r²SCAN+U single point with band energies (20 atoms, 150 k-points, bands at 144 k-points, spin-polarised): 49 s on 16 vCPUs (Intel Xeon).", "r²SCAN+U single point with band energies, 2 runs (20 atoms, 150 k-points, spin-polarised): 47 s (bands at 30 k-points) and 94 s (bands at 52 k-points) on 4 vCPUs.", "r²SCAN+U single point with band energies, 2 runs (80 atoms, 60 k-points, spin-polarised): 11 min (bands at 21 k-points) and 11 min (bands at 50 k-points) on 32 vCPUs (AMD EPYC).", "The learned potential PET-MAD, first guess at the structure, which DFT may not use (20 atoms): 13 s on 4 vCPUs (AMD EPYC).", "r²SCAN single point, 3 runs (20 atoms): from 21 s (36 k-points, spin-polarised) to 25 s (144 k-points) on 4 vCPUs (AMD EPYC), summing to 70 s.", "r²SCAN relaxation, 2 runs (20 atoms, 6 steps): 9 s (24 k-points) and 14 s (36 k-points) on 16 vCPUs (AMD EPYC).", "r²SCAN single point with band energies, 3 runs (20 atoms, 144 k-points): from 10 s (bands at 15 k-points) to 19 s (bands at 36 k-points) on 16 vCPUs, summing to 43 s.", "The learned potential PET-OMat, relaxations of the shaken end members, with the choice of their supercell (80 atoms): 38 s on 4 vCPUs (Intel Xeon).", "icet and the learned potential PET-OMat, search for a special quasirandom structure, and its relaxation to start DFT from (80 atoms): 40 s on 4 vCPUs (Intel Xeon).", "HSE06 single point with band energies (80 atoms, 4 k-points, bands at 3 k-points, spin-polarised): 5.7 min on 32 vCPUs (AMD EPYC).", "Together these used 25 vCPU-hours and 13 s of an H100.", "Its runs, timed or not, include those on its pure end members."]}}